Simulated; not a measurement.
{"formula": "DyMgIn", "space_group": "P-62m", "property": "surface energy and work function", "of": {"face": "(1 1 -2 1)", "terminations": ["MgIn, with Dy at 0.41 Å beneath it as cut", "2 In, with 2 Dy at 0.19 Å beneath it as cut"]}, "method": {"name": "r²SCAN on a slab", "program": "our DFT code", "known_error": "In our r²SCAN tests, work functions were 0.2 eV too low on average and up to 0.7 (37 faces of 16 crystals), and five elements' mean surface energies within 21% of measurement; compounds' are untested."}, "notes": ["The surface stress is rough: in our test on one face of a metal, it went from 0.8 to 1.9 N/m with the mesh and the thickness.", "The cut breaks 11.6 Dy–Mg (3.36 to 3.66 Å), 9.0 Dy–In (3.22 to 3.26 Å), 6.4 Mg–In (2.91 to 2.95 Å), 5.2 Dy–Dy (3.84 Å) and 2.6 Mg–Mg (3.13 Å) bonds per nm², for the two new faces together.", "The slab's two sides differ, so its energy and stress are their means, and any pair of numbers is in the order of the terminations.", "The slab is bare and stoichiometric. A learned potential (PET-OMat) chose its cut and starting positions, from which r²SCAN relaxed it, with its middle held. A reconstruction may have been missed, and no other thickness was tried.", "The remaining notes are on the crystal's structure and ground state.", "Dy is calculated as trivalent, with its 4f electrons held in the core, so their moment and levels are left out. Its PAW file is pslibrary's, regenerated with an added f projector that was set by agreement with VASP."], "caution": "The crystal's structure or ground state is in some doubt; see the notes after the results.", "values": {"mean_surface_energy_J_per_m2": 1.11, "work_function_eV": [3.78, 3.98], "mean_tensile_surface_stress_averaged_over_directions_N_per_m": 0.7, "outer_atoms_move_out_from_slab_middle_A": [{"Mg": -0.02, "In": -0.05}, {"In": -0.02}]}, "structure": {"cell": {"a": 7.496, "c": 4.658}, "sites": [["Dy", "3f", 0.4348, 0, 0], ["Mg", "3g", 0.7587, 0, 0.5], ["In", "1a", 0, 0, 0], ["In", "2d", "1/3", "2/3", 0.5]], "relaxed_in": "r²SCAN", "starting_structure": "a calculated one from the Materials Project", "slab": {"atoms": 36, "thickness_A": 11.7, "surface_cell": {"a": 8.83, "b": 8.83, "gamma": 94.7}}}, "ground_state": {"method": "r²SCAN", "program": "our DFT code", "energy_above_hull_meV_per_atom": 0, "magnetic_order_without_4f_moments": "none"}, "notes_on_the_results": {"notes": ["The remaining notes are on the crystal's structure and ground state.", "Learned potentials relaxed some other structures of this formula and put them higher, and DFT didn't calculate them, so one may still be lower."]}, "run_times": {"this_property": ["The learned potential PET-OMat, first guess at the structure, which DFT may not use (9 atoms): 10 s on 4 vCPUs (AMD EPYC).", "The learned potential PET-OMat, screening and relaxations of candidate slabs, 3 runs (at most 112 atoms): from 26 s (1 face) to 3.0 min (11 faces) on 16 vCPUs, summing to 4.3 min.", "Our DFT code, r²SCAN relaxation in a fixed cell, 4 runs (cell with vacuum): from 30 s (27 atoms, 25 k-points, 4 steps) to 60 s (36 atoms, 25 k-points, 4 steps) on 16 vCPUs (AMD EPYC), summing to 2.6 min.", "Our DFT code, r²SCAN single point, 4 runs (cell with vacuum): from 30 s (18 atoms, 96 k-points) to 61 s (36 atoms, 49 k-points) on 16 vCPUs (AMD EPYC), summing to 3.0 min.", "Our DFT code, r²SCAN single point, 3 runs (9 atoms): from 38 s (896 k-points) to 2.1 min (960 k-points) on 4 vCPUs (AMD EPYC), summing to 4.8 min.", "Together these used 3.0 vCPU-hours.", "These runs were for 4 cuts of its faces together."]}}